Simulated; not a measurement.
{"formula": "Ba6Te3Se2S", "space_group": "C2/m", "property": "lattice thermal conductivity", "of": {"temperature_K": 300}, "method": {"name": "the phonons' Boltzmann equation with three-phonon, four-phonon and isotope scattering, and wave-like tunnelling between branches, on forces from r²SCAN+rVV10", "program": "The DFT code, phono3py 4.13 and FourPhonon 1.3, with our own scripts for the force constants", "known_error": "In our test of r²SCAN near 300 K on 44 crystals that are bonded in three dimensions, it lay typically 13% above single crystals' measured values and 50% above polycrystals', and one in ten was off by a factor of 2."}, "notes": ["Te and Se are ordered here on sites with like surroundings, over which a real sample may mix them at random. The conductivity is the ordered model's. Scattering by disorder is left out, so the disordered alloy's may be several times lower, above all where it mixes unlike masses.", "The conductivity is a mean over directions, for the perfect lattice as it is at 0 K, whether or not that survives to this temperature.", "The force constants were fitted to the forces in 118 randomly displaced supercells, with Born charges found by perturbation theory with r²SCAN.", "The strongest bonds set the cubic forces' share, which says little of a loosely held atom.", "The carriers' medians are weighted by the heat that each mode carries, and that of the free path needn't be the product of the other two. These medians follow whichever modes still carry the heat, so more scattering can raise them.", "Branches are counted from the lowest at each wavevector.", "The phonons' mesh has 630 wavevectors, and a listed mode's share of the heat is that of all its equivalent wavevectors together. The modes nearest Γ also stand for the longer waves that the mesh misses, so their shares, and those of the lowest frequencies, depend on the mesh.", "Tunnelling between branches is in the conductivity, and is left out of the shares of the heat and of the medians.", "An element's sites are numbered in the order in which the structure lists them.", "Wavevectors q are in the reciprocal axes of the conventional cell.", "The values leave out spin–orbit coupling.", "The remaining notes are on the crystal's structure and ground state.", "The gap in r²SCAN+rVV10 is typically 20 to 30% too narrow, by our tests.", "With spin–orbit coupling a gap in r²SCAN+rVV10 is usually too narrow, so it needn't be nearer the real one than the gap without."], "structure": {"cell": {"a": 20.895, "b": 4.782, "c": 9.597, "beta": 103.52}, "sites": [["Ba", "4i", 0.1607, 0, 0.5899], ["Ba", "4i", 0.1699, 0, 0.0751], ["Ba", "4i", 0.4974, 0, 0.2642], ["Te", "2a", 0, 0, 0], ["Te", "4i", 0.3324, 0, 0.6659], ["Se", "4i", 0.334, 0, 0.1678], ["S", "2c", 0, 0, 0.5]], "relaxed_in": "r²SCAN+rVV10", "starting_structure": "a calculated one from the Alexandria database"}, "values": {"conductivity_W_per_m_K": 3.9, "conductivity_by_axis_W_per_m_K": {"a": 4.2, "b": 3.9, "c": 3.8}, "principal_conductivities_W_per_m_K": [3.7, 3.9, 4.2], "isotopically_pure_conductivity_W_per_m_K": 4.0, "conductivity_in_100_nm_grains_W_per_m_K": 2.6, "frequency_below_which_heat_is_carried_in_100_nm_grains_cm-1": {"50%": 48, "90%": 86}, "percent_of_heat_by_the_lowest_three_branches_in_100_nm_grains": 46, "lattice_thermal_diffusivity_mm2_per_s": 3.7, "isochoric_heat_capacity_MJ_per_m3_K": 1.05, "heat_carriers": {"median_free_path_nm": 33, "median_speed_km_per_s": 1.6, "median_lifetime_ps": 19, "percent_of_heat_capacity_that_carries_half_the_heat": 3.0}, "frequency_below_which_heat_is_carried_cm-1": {"50%": 40, "90%": 82}, "percent_of_heat_by_frequency_cm-1": {"0 to 10": 7, "10 to 20": 13, "20 to 30": 14, "30 to 40": 16, "40 to 50": 16, "50 to 60": 10, "60 to 70": 6, "70 to 80": 7, "80 to 90": 7, "over 90": 5}, "percent_of_heat_by_branch": {"1": 30, "2": 17, "3": 13, "4": 7, "5": 5, "6": 2, "7 to 36": 27}, "modes_that_carry_the_most_heat": [{"branch": 1, "at": "q = (0, 1/15, 1/7)", "equivalent_wavevectors": 4, "frequency_cm-1": 11, "speed_km_per_s": 1.6, "lifetime_ps": 340, "percent_of_heat": 2.2}, {"branch": 1, "at": "q = (0, 1/15, 0)", "equivalent_wavevectors": 2, "frequency_cm-1": 8, "speed_km_per_s": 1.7, "lifetime_ps": 590, "percent_of_heat": 2.1}, {"branch": 1, "at": "q = (1/3, 1/15, −1/7)", "equivalent_wavevectors": 4, "frequency_cm-1": 13, "speed_km_per_s": 1.7, "lifetime_ps": 320, "percent_of_heat": 2.1}, {"branch": 1, "at": "q = (1/3, 0, 0)", "equivalent_wavevectors": 2, "frequency_cm-1": 9, "speed_km_per_s": 1.6, "lifetime_ps": 510, "percent_of_heat": 2.1}, {"branch": 2, "at": "q = (1/3, 0, 0)", "equivalent_wavevectors": 2, "frequency_cm-1": 9, "speed_km_per_s": 1.6, "lifetime_ps": 500, "percent_of_heat": 2.0}, {"branch": 2, "at": "q = (0, 1/15, 1/7)", "equivalent_wavevectors": 4, "frequency_cm-1": 12, "speed_km_per_s": 2.1, "lifetime_ps": 110, "percent_of_heat": 1.1}, {"branch": 1, "at": "q = (1/3, 1/15, 1/7)", "equivalent_wavevectors": 4, "frequency_cm-1": 16, "speed_km_per_s": 1.7, "lifetime_ps": 200, "percent_of_heat": 1.1}, {"branch": 3, "at": "q = (1/3, 0, −1/7)", "equivalent_wavevectors": 2, "frequency_cm-1": 22, "speed_km_per_s": 3.4, "lifetime_ps": 58, "percent_of_heat": 1.0}], "heat_capacity_weighted_anharmonic_linewidth_percent_of_frequency": 1.5, "cubic_forces_at_classical_thermal_displacements_percent_of_harmonic": 20, "four_phonon_percent_of_heat_carrying_phonons_scattering": 10, "tunnelling_percent_of_conductivity": 5}, "ground_state": {"method": "r²SCAN+rVV10", "program": "dft", "energy_above_hull_meV_per_atom": 21, "magnetic_order": "none"}, "notes_on_the_results": {"notes": ["The direction of the lowest principal value lies 13° from the normal to a and b.", "The conductivity would be 13% higher without four-phonon scattering, and 2% lower in the relaxation-time approximation.", "Our own correction for the longest sound waves, which phono3py's mesh samples poorly, gives 8% of the conductivity.", "The grains' walls are taken to scatter every phonon. The conductivity in grains includes 0.19 W/(m K) of tunnelling, which was calculated again with the walls' scattering added to the modes' widths.", "Tunnelling isn't calculated again for the mean values without four-phonon scattering and with one isotope of each element, but is held at 0.19 W/(m K).", "By the fitted force constants, the lowest optical mode at Γ is 41 cm⁻¹, moving the atoms mostly along c, with 56% of its kinetic energy on Ba (28% on Ba1 and 28% on Ba2), 30% on Te (30% on Te2) and 14% on Se; and the lowest mode of the waves that double the cell, at the zone-boundary point q = (1, 0, 0), is 25 cm⁻¹, moving the atoms mostly along c, with 61% of its kinetic energy on Ba (39% on Ba3 and 12% on Ba2) and 29% on Te (18% on Te1 and 11% on Te2). Under 40 cm⁻¹ the fit can be off by tens of cm⁻¹, and can hide a weak instability. A mode can be low because its atoms are heavy, so these shares needn't show which atom is held most loosely.", "A separate calculation of its harmonic spectrum, by frozen waves, found no imaginary mode at its own wavevectors."]}, "run_times": {"this_property": ["Drawing of randomly displaced supercells: 1 s on 4 vCPUs (AMD EPYC).", "r²SCAN+rVV10 single point, 122 runs: from 9 s (48 atoms, 4 k-points) to 40 s (60 atoms, 9 k-points) on 16 vCPUs, summing to 38 min.", "r²SCAN DFPT permittivity and Born charges with their ground state (12 atoms, 36 k-points, further k-points of its own for the field's response): 89 s on 16 vCPUs (AMD EPYC).", "phono3py and FourPhonon, phonon Boltzmann transport with three-phonon scattering and randomly sampled four-phonon processes, after a fit of force constants to given forces (12 atoms, 630 three-phonon q-points): 4.0 min on 16 vCPUs (AMD EPYC).", "Together these used 11 vCPU-hours."]}}